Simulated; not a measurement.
{"formula": "MnC6N2H4Br2", "space_group": "P2_1", "property": "dielectric response", "method": {"name": "r²SCAN+rVV10 finite displacements for the vibrations and the Born charges, by forces and Berry phases, and HSE06 perturbation theory for the electronic permittivity, at 0 K, in its magnetic order and averaged over that order's domains", "program": "dft", "known_error": "In our tests of this method on magnetic insulators in which HSE06 gave a value, most of them with a U, the electronic permittivity was typically 5% from the measured one (12 crystals, whose mean errors reached 10%), and the static one typically 7% (15, many measured at room temperature, whose mean errors reached 21%), but no tested crystal was molecular or hydrogen-bonded or was made of layers or chains."}, "notes": ["Perturbation theory here doesn't take r²SCAN with spin, so the electronic permittivity is HSE06's, on the same structure.", "Harmonic stretches of bonds to H lie several per cent above the real ones.", "Any group that turns in the real crystal, and would add to the static permittivity, is held here in one orientation.", "The indices and the reflectance, at normal incidence, hold well below the gap and above the vibrations, and the polarisability is by Clausius and Mossotti's relation. A single permittivity is a mean over directions, and the single index and the reflectance follow from the mean electronic permittivity. The principal indices are listed lowest first, and the birefringence is their spread.", "Tensors have x along a and y in the plane of a and b, and a Born tensor is that of the atom at its site's listed position, with a row for each direction of the field. An element's sites are numbered in the structure's order.", "The listed frequencies are harmonic, at Γ and transverse, with each degenerate set given once. Stability away from Γ wasn't calculated.", "The static permittivity is for a cell that keeps its shape, so it leaves out any part from a piezoelectric strain.", "The remaining notes are on the crystal's structure and ground state.", "Without a U, the gap in r²SCAN+rVV10 of a compound with moments on an open d shell can be several times too narrow.", "r²SCAN+rVV10 can choose the wrong magnetic order, or give one to a crystal that really has none."], "caution": "Some of these results are doubtful; see the notes after them.", "values": {"static_permittivity": 4.93, "electronic_permittivity": 3.08, "ionic_permittivity": 1.86, "refractive_index": 1.75, "principal_refractive_indices": [1.643, 1.763, 1.851], "birefringence": 0.208, "reflectance_below_the_gap": 0.075, "electronic_polarisability_Å3_per_formula_unit": 21.4, "static_permittivity_tensor": [[5.66, 0, -0.09], [0, 4.9, 0], [-0.09, 0, 4.25]], "electronic_permittivity_tensor": [[2.75, 0, -0.13], [0, 3.43, 0], [-0.13, 0, 3.06]], "born_charges_e": [{"site": "Mn", "mean": 2.43, "tensor": [[2.81, 0.06, -0.05], [-0.04, 2.34, -0.08], [0.03, -0.04, 2.13]]}, {"site": "C1", "mean": -0.26, "tensor": [[0.04, 0.02, 0.09], [-0.05, -0.5, 0.19], [0.13, -0.1, -0.32]]}, {"site": "C2", "mean": 0.5, "tensor": [[0.24, -0.09, 0], [-0.12, 0.93, 0.51], [0, 0.31, 0.33]]}, {"site": "C3", "mean": 0.27, "tensor": [[0.09, 0.01, -0.01], [-0.01, 0.54, -0.09], [0.01, -0.23, 0.17]]}, {"site": "C4", "mean": 0.37, "tensor": [[0.12, 0.01, -0.07], [-0.18, 0.52, 0.24], [-0.11, -0.22, 0.47]]}, {"site": "C5", "mean": 0.2, "tensor": [[-0.05, 0.04, -0.05], [0.16, 0.3, -0.32], [-0.07, 0.09, 0.33]]}, {"site": "C6", "mean": -0.29, "tensor": [[-0.09, -0.05, -0.04], [0.12, -0.86, -0.12], [-0.04, 0.04, 0.09]]}, {"site": "N1", "mean": -0.79, "tensor": [[-0.51, 0.01, 0.07], [-0.02, -0.96, -0.09], [0.09, -0.09, -0.91]]}, {"site": "N2", "mean": -0.69, "tensor": [[-0.48, 0.06, 0.03], [0.02, -0.99, -0.49], [-0.02, -0.27, -0.58]]}, {"site": "H1", "mean": 0.16, "tensor": [[0.19, 0.07, -0.02], [0.07, 0.2, -0.09], [0, -0.09, 0.09]]}, {"site": "H2", "mean": 0.18, "tensor": [[0.18, 0.04, 0.04], [0.01, 0.14, 0.01], [0, 0.1, 0.23]]}, {"site": "H3", "mean": 0.23, "tensor": [[0.26, -0.07, -0.03], [-0.07, 0.27, 0.1], [-0.04, 0.16, 0.16]]}, {"site": "H4", "mean": 0.13, "tensor": [[0.18, 0.05, 0.01], [0.03, 0.17, -0.04], [0.04, -0.1, 0.05]]}, {"site": "Br1", "mean": -1.23, "tensor": [[-1.5, -0.04, 0], [-0.05, -1.1, 0.28], [-0.01, 0.39, -1.08]]}, {"site": "Br2", "mean": -1.22, "tensor": [[-1.47, -0.01, 0.03], [0.02, -1.0, -0.29], [-0.02, -0.19, -1.17]]}], "infrared_active_frequencies_cm-1": [14, 33, 56, 59, 62, 66, 79, 87, 89, 92, 93, 96, 104, 110, 126, 126, 126, 132, 135, 140, 141, 153, 156, 182, 187, 193, 195, 210, 211, 227, 235, 368, 368, 413, 414, 507, 509, 570, 570, 574, 574, 658, 659, 704, 704, 809, 811, 824, 824, 944, 944, 982, 982, 1014, 1014, 1047, 1047, 1066, 1067, 1144, 1144, 1214, 1215, 1241, 1241, 1317, 1317, 1361, 1361, 1439, 1439, 1499, 1500, 1591, 1591, 1618, 1622, 2314, 2317, 3169, 3169, 3179, 3180, 3191, 3191, 3199, 3199], "permittivity_that_each_adds": [0.0, 0.02, 0.03, 0.01, 0.0, 0.01, 0.02, 0.09, 0.04, 0.12, 0.0, 0.06, 0.0, 0.15, 0.02, 0.01, 0.02, 0.02, 0.25, 0.0, 0.56, 0.01, 0.0, 0.03, 0.01, 0.09, 0.06, 0.02, 0.07, 0.01, 0.05, 0.0, 0.0, 0.01, 0.0, 0.0, 0.0, 0.0, 0.0, 0.0, 0.0, 0.01, 0.0, 0.0, 0.01, 0.0, 0.0, 0.0, 0.0, 0.0, 0.0, 0.0, 0.0, 0.0, 0.0, 0.0, 0.0, 0.0, 0.0, 0.0, 0.0, 0.0, 0.0, 0.0, 0.0, 0.0, 0.0, 0.0, 0.0, 0.0, 0.0, 0.0, 0.0, 0.0, 0.0, 0.0, 0.0, 0.0, 0.0, 0.0, 0.0, 0.0, 0.0, 0.0, 0.0, 0.0, 0.0], "other_optical_frequencies_cm-1": [], "highest_polar_longitudinal_frequency_cm-1": 3199}, "structure": {"cell": {"a": 3.795, "b": 16.433, "c": 7.052, "beta": 96.02}, "sites": [["Mn", "2a", 0.0302, 0, 0.117], ["C", "2a", 0.012, 0.2368, 0.7314], ["C", "2a", 0.0002, 0.6656, 0.1563], ["C", "2a", 0.0488, 0.812, 0.1858], ["C", "2a", 0.0345, 0.3788, 0.5361], ["C", "2a", 0.0908, 0.2337, 0.5418], ["C", "2a", 0.0995, 0.3064, 0.4441], ["N", "2a", -0.035, 0.3817, 0.7187], ["N", "2a", 0.0077, 0.6091, 0.0598], ["H", "2a", 0.1096, 0.8164, 0.0393], ["H", "2a", 0.0422, 0.4366, 0.4628], ["H", "2a", 0.1435, 0.176, 0.4759], ["H", "2a", 0.1607, 0.3084, 0.2978], ["Br", "2a", 0.4326, 0.563, 0.6608], ["Br", "2a", 0.4851, 0.9389, 0.8885]], "relaxed_in": "r²SCAN+rVV10", "starting_structure": "a measured one from the Crystallography Open Database"}, "ground_state": {"method": "r²SCAN+rVV10", "program": "dft", "energy_above_hull_meV_per_atom": 248, "magnetic_order": "antiferromagnetic"}, "notes_on_the_results": {"notes": ["Light that passes straight through the layers has indices of 1.655 and 1.851, which differ by 0.196.", "For a field straight across the layers the static permittivity is 4.25. Of the 1.86 that the ions add to the mean permittivity, 0.56 comes from the vibration at 141 cm⁻¹ (kinetic energy 43% Mn, 29% Br, 14% C and 12% N), 0.25 from that at 135 cm⁻¹ (28% C, 27% N, 23% Mn and 20% Br) and 0.15 from that at 110 cm⁻¹ (35% Br, 30% C, 19% Mn and 14% N). The lowest vibration that adds 0.1 or more is at 92 cm⁻¹ (55% C, 23% N and 10% Br), and adds 0.12. The polar vibrations' mean frequency, weighted by what each adds and taken over inverse squares, is 128 cm⁻¹. That leaves out those under 79 cm⁻¹, which together add only 0.08.", "The lowest optical vibration's kinetic energy is 60% Br and 22% Mn, and the highest one's 91% H.", "The lowest frequency is too near zero to tell whether the crystal would distort, since for such a vibration a real one under 20 cm⁻¹ can't be told from an imaginary one.", "For comparison, the crystal was relaxed again and calculated wholly in PBEsol, with a U of 3.9 eV on Mn, without dispersion forces. Its volume there is 7.0% larger. Its gap on the k-mesh is then 1.74 eV. That gives a mean electronic permittivity of 3.17 and a static one of 5.21, with the lowest vibration at 13 cm⁻¹. That relaxation, and any run in PBEsol with phonons or Berry phases, count in this record's times, but not in its values."]}, "run_times": {"this_property": ["r²SCAN+rVV10 finite-difference Γ-point phonons with their ground state (60 atoms, 20 k-points, spin-polarised): 3.8 h on 16 vCPUs (Intel Xeon).", "r²SCAN+rVV10 single point with Berry-phase polarisation, 181 runs (60 atoms, 4×4×4 k-mesh, spin-polarised): 74 s to 5.5 min each on 16 vCPUs, summing to 7.4 h.", "HSE06 single point (60 atoms, 9 k-points, spin-polarised): 2.7 min on 16 vCPUs (Intel Xeon).", "HSE06 DFPT permittivity and Born charges with their ground state (60 atoms, 9 k-points, further k-points of its own for the field's response, spin-polarised): 48 min on 32 vCPUs (Intel Xeon).", "PBEsol+U single point (60 atoms, 12 k-points, spin-polarised): 29 s on 16 vCPUs (Intel Xeon).", "PBEsol+U relaxation, 3 runs (60 atoms, spin-polarised): from 32 s (10 k-points, 2 steps) to 2.4 min (12 k-points, 12 steps) on 16 vCPUs (Intel Xeon), summing to 4.4 min.", "PBEsol+U single point with band energies, 2 runs (60 atoms, 48 k-points, spin-polarised): 1.8 min (bands at 53 k-points) and 1.8 min (bands at 14 k-points) on 16 vCPUs.", "PBEsol+U DFPT Γ-point phonons, permittivity and Born charges with their ground state (60 atoms, 24 k-points, further k-points of its own for the field's response, spin-polarised): 57 min on 16 vCPUs (Intel Xeon).", "Together these used 223 vCPU-hours."]}}